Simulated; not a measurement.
{"formula": "SmPd2Ga2", "space_group": "I4/mmm", "property": "Bader charges", "method": {"name": "r²SCAN, with Bader's analysis of the density", "program": "our DFT code", "known_error": "In our tests on ten compounds of lanthanides with 4f in the core, our DFT code's charge on the lanthanide was 0.03 to 0.08 e higher than VASP's, and no other element's differed by more."}, "notes": ["A Bader charge is not an oxidation state: in a salt it's usually smaller, and in an alloy it also counts how the atoms share the space.", "Our own script averages the atoms' charges, and gives any maximum of the density on a bond between two like atoms of a non-metal or metalloid to those atoms.", "Electrons between the atoms, as in an electride, count as an atom's unless the density has a maximum there.", "The remaining notes are on the crystal's structure and ground state.", "A real form can lie above another if it is made at high pressure or temperature. DFT can also misrank two forms, as r²SCAN puts rutile above anatase, and hcp Co above bcc.", "Sm is calculated as trivalent, with its 4f electrons held in the core, so their moment and levels are left out. Its PAW file is pslibrary's, regenerated with an added f projector that was set by agreement with VASP."], "caution": "The crystal's structure or ground state is in some doubt; see the notes after the results.", "structure": {"cell": {"a": 4.219, "c": 10.456}, "sites": [["Sm", "2a", 0, 0, 0], ["Pd", "4d", 0, 0.5, 0.25], ["Ga", "4e", 0, 0, 0.3792]], "relaxed_in": "r²SCAN", "starting_structure": "a measured one from the Crystallography Open Database"}, "values": {"mean_charges_e": {"Sm": 1.63, "Pd": -0.77, "Ga": -0.04}, "mean_basin_volumes_Å3": {"Sm": 19.3, "Pd": 20.3, "Ga": 16.6}}, "ground_state": {"method": "r²SCAN", "program": "our DFT code", "energy_above_hull_meV_per_atom": 26, "magnetic_order_without_4f_moments": "none"}, "notes_on_the_results": {"notes": ["The remaining notes are on the crystal's structure and ground state.", "Another structure of this formula, one built by analogy with a form of CePd₂Ga₂, in space group P4/nmm, lies 21 meV per atom below the crystal."]}, "run_times": {"this_property": ["Our DFT code, r²SCAN single point with Bader charges (5 atoms, 972 k-points): 17 s on 4 vCPUs (AMD EPYC)."]}}